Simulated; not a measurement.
{"title": "H₂O breaking the Si–O back bond of (*O)₂SiF₂, on amorphous SiO₂ with 1.4 free OH per nm² (after 1 HF), at site 2", "sort": "cleavage of a back bond", "process": "chemical etching, by neutral molecules or atoms in a vacuum, with no ions, light or solvent", "equation": "(*O)₂SiF₂ + H₂O(g) → (*O)SiF₂(OH) + *OH", "notation": "A star marks an atom that is bound to the rest of the solid, a dot a dangling bond, and (g) one molecule or atom in the gas.", "surface": "amorphous SiO₂ with 1.4 free OH per nm². On the reacting Si atom, F took the place of OH. The surface had already been through (*O)₃SiF + HF(g) → (*O)₂SiF₂ + *OH. Each earlier step gave the lowest such product that a search found, whatever its barrier. The values are those of this slab's site 2 alone, and a glass's other sites can differ widely, even with the same formula.", "molecules": ["H₂O, water"], "series": [{"series": "A molecule breaks one of a surface atom's bonds (the proton's relay: none; the surface: amorphous SiO₂ with 1.4 free OH per nm²; the site: 2; the bond: to *O (a back bond); the atom's end groups: F₂; the atom's bonds to the solid: 2; the earlier steps: 1 × HF)", "what_changes": "the etchant", "here": "H₂O"}, {"series": "A molecule breaks one of a surface atom's bonds (the etchant: H₂O; the proton's relay: none; the atom's end groups: F₂; the atom's bonds to the solid: 2; the earlier steps: 1 × HF; the kind of bond: one to the solid)", "what_changes": "the surface and its site, and where an atom has unlike bonds the one that breaks", "here": "amorphous SiO₂ with 1.4 free OH per nm²; site 2; (*O)₂SiF₂; bond to *O (a back bond)"}, {"series": "A molecule breaks one of a surface atom's bonds (the etchant: H₂O; the proton's relay: none; the surface: amorphous SiO₂ with 1.4 free OH per nm²; the site: 2; the atom's end groups at first: F; the kind of bond: one to the solid; the earlier steps' gas: HF)", "what_changes": "the number of earlier steps on that atom", "here": "1, (*O)₂SiF₂, bond to *O (a back bond)"}], "method": {"slab": "The slab was cut from a glass that the learned potential PET-MAD-S 1.6 quenched from the melt, and that r²SCAN+rVV10 relaxed to zero stress. Its lower part is held, and the cut bonds there are capped with H or OH. That potential chose which silanols to condense, and annealed the top, and r²SCAN+rVV10 then chose among several forms. For this record DFT relaxed all but the 34 held atoms of the slab's 96 (Si₂₉H₈O₅₇F₂), in a periodic cell of 12.05 by 12.04 Å at 91° (1.45 nm²) that is 25 Å high. The cell's sides and the held atoms' places were set beforehand, with our DFT code, another plane-wave PAW code.", "dft": "Plane-wave PAW DFT in VASP 6.6.1, with a cutoff of 500 eV, the Γ point alone, Gaussian smearing of 0.01 eV and a dipole correction. Each gas is one molecule in a box, at the same cutoff. The PAW datasets are VASP's F_GW_new, H_GW, O_GW_new and Si, whose projectors are applied in real space on slabs. Structures were converged on r²SCAN+rVV10's own forces, to 0.03 eV/Å unless a doubt says otherwise, by our optimiser, in which a learned potential only chooses the next point. Each energy is then a single point from a fresh start, with its total moment held at a whole number. Where a closed shell on a slab had orbitals that polarise easily, or a narrow gap, a start with opposed moments was tried too, and a triplet if that won, if the gap was narrow or, in r²SCAN+rVV10, if one atom had filled and empty levels close together. A molecule with a small gap was tried at other total moments. Other methods began from r²SCAN+rVV10's moments, and on a slab kept an open shell's total. The lowest state is given, and that search can miss a lower one. The values in HSE06-D3(BJ), rev-vdW-DF2 and RPBE are such single points on r²SCAN+rVV10's structures, and not those methods' own minima or saddles. RPBE has no dispersion term, so can put a state that dispersion binds, as it does a large adsorbed molecule, far too high. Short launches in RPBE start each run, seed its spins, and print the charges of r²SCAN+rVV10's orbitals, which they then hold still. Their energies and forces, of which VASP can warn, aren't used. HSE06's exact exchange is on VASP's coarser grid (PRECFOCK = Fast), which by an estimate puts about 1% of such cases off by 0.02 to 0.05 eV, or over 10% of a small value.", "search": "Paths were searched with the potential PET-MAD (PET-MAD-S 1.6, learned from r²SCAN without spin), with D3(BJ) added. From 2 choices of reacting atoms it relaxed 172 poses with the bonds half made, tried to climb from 22 of them to saddles, and drove the bonds from 16 other starts, and found 38 paths, repeats included. 5 of the lowest paths were then tried in DFT. The record gives one that runs downhill from the gas if there is one, and otherwise the lowest, preferring those without side reactions. Each saddle has a negative curvature in DFT, and was followed down on both sides. A lower path, or another reaction altogether, may exist. Any barrier between the gas and the path's start wasn't searched for in DFT. Beside those counts, a second search from 40 new starts, with another learned potential, offered DFT two further paths. The path that is given came from it. The lowest product was also sought by a second search, from new starts.", "clusters": "A value “on a cluster” is the slab's in HSE06-D3(BJ), plus the named method's less HSE06-D3(BJ)'s on H6F2O3Si2, which is cut from each structure around the reacting atoms, with H on its 4 cut bonds. A gas is its own cluster. Those runs are PySCF's, all-electron and scalar-relativistic (X2C), with density fitting and no counterpoise correction. The functionals are in x2c-TZVPPall with added diffuse functions, and the VV10 and rVV10 terms are evaluated on densities that were converged without them. CCSD(T) is on restricted Hartree–Fock orbitals in x2c-TZVPPall, with a frozen core, and without the empty natural orbitals that MP2 and HSE06 hardly fill. MP2 adds those orbitals and the step to x2c-QZVPPall with diffuse functions, without extrapolating. Whatever the cluster leaves out, such as most of a molecule's binding by dispersion, stays the hybrid's. As a test of the cut, the change from r²SCAN+rVV10 to HSE06-D3(BJ) in the barrier differs by 0.03 eV between cluster and slab, or 3% of that value. In six steps of deposition, ωB97M-V's values on a cluster lay a mean 0.07 eV (6%) from its values on the whole slab in our DFT code, mostly binding more, and 0.19 eV (25%) for one adsorption.", "zero_point_terms": "They are harmonic, from the vibrations of 9 atoms at and around the reacting bonds, with all the others held. DFT's are from central differences of 0.03 Å, which soften the turning of an X–H, so that a free H₂'s or HF's reads up to about 200i cm⁻¹. "}, "known_errors": ["Where 17 saddles from the same search were set against experiments, mostly for small molecules on silicon and metals, r²SCAN+rVV10's energy from the gas was off by 0.38 eV on average (70% of their mean size), and too low in 16. Against seven measured activation energies of eliminations from silanes, halodisilanes and germanes in the gas, r²SCAN+rVV10 with zero-point terms was off by 0.18 eV on average (8%), and missed our mark on the changes between like reactions (0.28 eV off, or about 100% of their mean size). On those molecules ωB97M-V (7%) and CCSD(T) (5%) met our marks. The highest step of one atom's removal didn't predict the measured activation energies of eight whole etches of Si and SiO₂, and missed our mark. Three of those, all by halogens or their atoms, had a stage for which no path to a stable product was found, and the other five were off by 0.8 eV on average (about 80%). These checks, and any counts of repeated searches, are from calculations in our DFT code, another code. The quickest 26 of 28 steps that were searched afresh in both codes had the same sort of outcome, though in one a search found only a part of the path. Their r²SCAN+rVV10 barriers and other energies differed by a mean 0.018 eV (under 2%), and by at most 0.05 eV but for two reaction energies (0.13 and 0.28 eV), whose searches probably found different products. The other 2 weren't compared.", "In a random 44 steps with a whole barrier, a harder search from another seed moved that by a mean 0.04 eV (3%), and lowered no highest saddle by over 0.05 eV, but in two it found only a barrier 0.3 or 0.5 eV (5 or 48%) higher. Of eight with a partial or stray path, it lowered one by 1.05 eV (75% of those barriers' mean). Of 11 with no barrier, it gave a saddle in one. ", "Energies are electronic ones, extrapolated to no smearing, with no zero-point, thermal or entropy terms and no spin–orbit coupling. They hold for this slab and coverage, and the slab's size wasn't varied for this case.", "A surface that earlier steps prepared may not be in its lowest form. "], "doubts": ["This is one patch of 1.5 nm² of one glass, whose sites differ from each other and from other patches'. It has strained small rings, and hollows about 5 Å deep. Its two silanols are a vicinal pair, with no hydrogen bond. One top Si is strongly flattened, and may be unusually reactive."], "reacting_bonds": {"mechanism_searched": "The reacting Si atom gains OH, and the O atom from which it parts gains H.", "site_and_mechanism": "directly", "bonds_to_form": ["Si72–O97", "O70–H98"], "bonds_to_break": ["O97–H98", "Si72–O70"]}, "outcome": "One saddle was found on the path. ", "values": [{"quantity": "barrier", "definition": "The energy of the saddle less that of the path's start.", "eV": {"r²SCAN+rVV10": 1.07, "CCSD(T) on a cluster": 1.2, "HSE06-D3(BJ)": 1.05, "rev-vdW-DF2": 0.96, "RPBE": 0.95, "ωB97M-V on a cluster": 1.14}, "agreement": "The slab's 3 methods with dispersion span 0.11 eV, or 10% of r²SCAN+rVV10's value.", "zero_point_term_to_add_eV": {"r²SCAN+rVV10": -0.08}}, {"quantity": "saddle's energy from the gas", "definition": "The energy of the saddle less that of the reactants apart. It's negative where the saddle lies below the gas's level.", "eV": {"r²SCAN+rVV10": 0.62, "CCSD(T) on a cluster": 0.85, "HSE06-D3(BJ)": 0.7, "rev-vdW-DF2": 0.61, "RPBE": 1.1, "ωB97M-V on a cluster": 0.74}, "agreement": "The slab's 3 methods with dispersion agree on the sign, and span 0.09 eV, or 15% of r²SCAN+rVV10's value. RPBE, without dispersion, has the same sign as r²SCAN+rVV10.", "zero_point_term_to_add_eV": {"r²SCAN+rVV10": 0.0}}, {"quantity": "reverse barrier", "definition": "The energy of the saddle less that of the path's end.", "eV": {"r²SCAN+rVV10": 0.73, "CCSD(T) on a cluster": 0.88, "HSE06-D3(BJ)": 0.76, "rev-vdW-DF2": 0.66, "RPBE": 0.83, "ωB97M-V on a cluster": 0.82}, "agreement": "The slab's 3 methods with dispersion span 0.10 eV, or 14% of r²SCAN+rVV10's value.", "zero_point_term_to_add_eV": {"r²SCAN+rVV10": -0.06}}, {"quantity": "largest rise", "definition": "Each method's own largest rise from one state to a later one, between the reactants and the products, among the states that it calculated. In r²SCAN+rVV10 it's from the path's start to the saddle.", "eV": {"r²SCAN+rVV10": 1.07, "CCSD(T) on a cluster": 1.2, "HSE06-D3(BJ)": 1.05, "rev-vdW-DF2": 0.96, "RPBE": 1.1, "ωB97M-V on a cluster": 1.14}, "agreement": "The slab's 3 methods with dispersion span 0.11 eV, or 10% of r²SCAN+rVV10's value.", "zero_point_term_to_add_eV": {"r²SCAN+rVV10": -0.08}}, {"quantity": "adsorption energy", "definition": "The energy of the path's start less that of the reactants apart. It's negative where the gas binds, before it reacts. Only places near the reacting sites were searched.", "eV": {"r²SCAN+rVV10": -0.45, "CCSD(T) on a cluster": -0.35, "HSE06-D3(BJ)": -0.35, "rev-vdW-DF2": -0.35, "RPBE": 0.15, "ωB97M-V on a cluster": -0.4}, "agreement": "The slab's 3 methods with dispersion agree on the sign, and span 0.10 eV, or 22% of r²SCAN+rVV10's value. RPBE, without dispersion, has the opposite sign to r²SCAN+rVV10.", "zero_point_term_to_add_eV": {"r²SCAN+rVV10": 0.08}}, {"quantity": "reaction energy", "definition": "The energy of the path's end less that of the reactants apart. It's negative where the step releases energy. The product is the minimum in which this path ends, and may not be the lowest.", "eV": {"r²SCAN+rVV10": -0.11, "CCSD(T) on a cluster": -0.03, "HSE06-D3(BJ)": -0.06, "rev-vdW-DF2": -0.05, "RPBE": 0.27, "ωB97M-V on a cluster": -0.08}, "agreement": "The slab's 3 methods with dispersion agree on the sign, and span 0.06 eV, or 55% of r²SCAN+rVV10's value. RPBE, without dispersion, has the opposite sign to r²SCAN+rVV10.", "zero_point_term_to_add_eV": {"r²SCAN+rVV10": 0.06}}, {"quantity": "reaction energy to the lowest product found", "definition": "The same equation's energy, to the lowest product of a separate search over sites and conformers, which a learned potential proposed and DFT relaxed. No path to that product was calculated. This case's series take this value. Its route or site: directly. In it O60 is bonded to H98 and Si46; Si72 is bonded to F94, F95, O70 and O97; O97 is bonded to H99 and Si72; H98 is bonded to O60.", "eV": {"r²SCAN+rVV10": -0.49, "HSE06-D3(BJ)": -0.53, "rev-vdW-DF2": -0.54, "RPBE": -0.5}, "agreement": "The slab's 3 methods with dispersion agree on the sign, and span 0.05 eV, or 10% of r²SCAN+rVV10's value. RPBE, without dispersion, has the same sign as r²SCAN+rVV10."}], "rate_constants": {"about": "log₁₀ of rates in s⁻¹ over one saddle at one site, by harmonic transition-state theory. Each takes its method's energies, and r²SCAN+rVV10's quantum vibrations of the atoms that the zero-point terms cover, with those under 50 cm⁻¹ raised to that. The spread is that of the methods with dispersion. It isn't the whole error, since tunnelling, other paths, anharmonic motion and the other atoms' entropy are left out. None is given where a barrier is too low for the theory, or from a molecule that the method binds by under 3kT. They haven't been checked against measurements, and aren't rates of growth or etching.", "tables": [{"of": "From the gas over the saddle. It's for a free site and an ideal gas at 1 Torr, and holds while adsorbed molecules mostly desorb again. None is given where they would mostly fill the site.", "rates": [{"celsius": 25, "log10_per_second": {"r²SCAN+rVV10": -8.1, "CCSD(T) on a cluster": -12.0, "HSE06-D3(BJ)": -9.4, "rev-vdW-DF2": -7.9, "RPBE": -16.2, "ωB97M-V on a cluster": -10.1}, "spread_in_decades": 4.1}, {"celsius": 250, "log10_per_second": {"r²SCAN+rVV10": -3.8, "CCSD(T) on a cluster": -6.0, "HSE06-D3(BJ)": -4.6, "rev-vdW-DF2": -3.6, "RPBE": -8.4, "ωB97M-V on a cluster": -4.9}, "spread_in_decades": 2.4}, {"celsius": 600, "log10_per_second": {"r²SCAN+rVV10": -1.3, "CCSD(T) on a cluster": -2.7, "HSE06-D3(BJ)": -1.8, "rev-vdW-DF2": -1.3, "RPBE": -4.1, "ωB97M-V on a cluster": -2.0}, "spread_in_decades": 1.4}]}, {"of": "From the path's start over the saddle. The molecule can desorb instead, so this doesn't rank gases by how readily they react.", "rates": [{"celsius": 25, "log10_per_second": {"r²SCAN+rVV10": -5.0, "CCSD(T) on a cluster": -7.2, "HSE06-D3(BJ)": -4.7, "rev-vdW-DF2": -3.1, "RPBE": null, "ωB97M-V on a cluster": -6.1}, "spread_in_decades": 4.1}, {"celsius": 250, "log10_per_second": {"r²SCAN+rVV10": 2.0, "CCSD(T) on a cluster": 0.8, "HSE06-D3(BJ)": 2.2, "rev-vdW-DF2": 3.1, "RPBE": null, "ωB97M-V on a cluster": 1.4}, "spread_in_decades": 2.3}, {"celsius": 600, "log10_per_second": {"r²SCAN+rVV10": 5.8, "CCSD(T) on a cluster": 5.0, "HSE06-D3(BJ)": 5.9, "rev-vdW-DF2": 6.4, "RPBE": null, "ωB97M-V on a cluster": 5.4}, "spread_in_decades": 1.4}]}, {"of": "Backwards from the path's end over the saddle.", "rates": [{"celsius": 25, "log10_per_second": {"r²SCAN+rVV10": 0.6, "CCSD(T) on a cluster": -2.0, "HSE06-D3(BJ)": 0.0, "rev-vdW-DF2": 1.8, "RPBE": -1.2, "ωB97M-V on a cluster": -0.9}, "spread_in_decades": 3.8}, {"celsius": 250, "log10_per_second": {"r²SCAN+rVV10": 5.3, "CCSD(T) on a cluster": 3.8, "HSE06-D3(BJ)": 5.0, "rev-vdW-DF2": 6.0, "RPBE": 4.3, "ωB97M-V on a cluster": 4.4}, "spread_in_decades": 2.2}, {"celsius": 600, "log10_per_second": {"r²SCAN+rVV10": 7.8, "CCSD(T) on a cluster": 6.9, "HSE06-D3(BJ)": 7.6, "rev-vdW-DF2": 8.2, "RPBE": 7.2, "ωB97M-V on a cluster": 7.3}, "spread_in_decades": 1.3}]}]}, "states": {"about": "All of these are r²SCAN+rVV10's, unless a key names another method. An atom's number is its place in the cell, and a bonded neighbour is any atom within about 1.3 times the sum of the covalent radii, which at a saddle can be a mere contact. Energies count from the surface before the step, with any arriving gas far away. An imaginary wavenumber is from DFT's curvature along a direction that the optimiser's model gave, so its size is roughly a lower limit. Stiff vibrations are the harmonic ones above 1300 cm⁻¹, of the atoms around the reacting bonds alone. A slab's gap and edges are those of the whole thin slab at its k-points, surface states and underside included, so they aren't the material's own. Where a molecule has no bound empty level, its LUMO is a state of its box. The dipole is the whole cell's, and is positive where its positive end is on top. Bader's charges are from VASP's smooth valence density, in basins that critic2 found, and in tests lay up to 0.23 e from those of our DFT code (about 6% of Si's, and 10% of H's). ", "in_order": [{"state": "the surface before the step", "is": "a minimum", "lengths_Å": {"Si72–O70": 1.6}, "bonded_neighbours_Å": {"O70": "Si72 1.60, Si79 1.64", "Si72": "F94 1.58, F95 1.58, O60 1.59, O70 1.60"}, "bader_charges_e": {"O70": -1.61, "Si72": 3.27}, "gap_eV": {"r²SCAN+rVV10": 5.88, "HSE06-D3(BJ)": 7.01}, "band_edges_from_the_vacuum_eV": {"r²SCAN+rVV10": {"highest_filled": -8.13, "lowest_empty": -2.26}, "HSE06-D3(BJ)": {"highest_filled": -9.08, "lowest_empty": -2.07}}, "dipole_e_Å": -0.67, "angles_deg": {"Si72–O70–Si79": 126}}, {"state": "the arriving gas", "is": "a molecule of H₂O", "lengths_Å": {"O97–H98": 0.96}, "stiff_vibrations_per_cm": [1629, 3778, 3882], "bonded_neighbours_Å": {"O97": "H98 0.96, H99 0.96", "H98": "O97 0.96"}, "bader_charges_e": {"O97": -1.25, "H98": 0.62}, "homo_lumo_gap_eV": {"r²SCAN+rVV10": 7.19, "HSE06-D3(BJ)": 7.95}}, {"state": "the path's start", "is": "a minimum", "energy_eV": -0.45, "lengths_Å": {"Si72–O97": 2.52, "O70–H98": 2.6, "O97–H98": 0.96, "Si72–O70": 1.61}, "stiff_vibrations_per_cm": [1593, 3740, 3828], "bonded_neighbours_Å": {"O70": "Si72 1.61, Si79 1.62", "Si72": "F94 1.58, F95 1.61, O60 1.61, O70 1.61", "O97": "H99 0.96, H98 0.96", "H98": "O97 0.96"}, "bader_charges_e": {"O70": -1.62, "Si72": 3.27, "O97": -1.28, "H98": 0.66, "sum over the atoms from the gas": 0.02}, "gap_eV": {"r²SCAN+rVV10": 5.87, "HSE06-D3(BJ)": 7.01}, "dipole_e_Å": -0.77}, {"state": "the saddle", "is": "a saddle", "energy_eV": 0.62, "lengths_Å": {"Si72–O97": 1.8, "O70–H98": 1.12, "O97–H98": 1.33, "Si72–O70": 1.78}, "angles_deg": {"H98–O97–Si72": 79, "O70–Si72–O97": 74, "O97–H98–O70": 123, "Si72–O70–H98": 85}, "imaginary_wavenumber_per_cm": 895, "stiff_vibrations_per_cm": [2118, 3832], "bonded_neighbours_Å": {"O70": "H98 1.12, Si79 1.66, Si72 1.78", "Si72": "F94 1.61, F95 1.64, O60 1.63, O70 1.78, O97 1.80", "O97": "H99 0.96, Si72 1.80", "H98": "O70 1.12"}, "bader_charges_e": {"O70": -1.56, "Si72": 3.28, "O97": -1.39, "H98": 0.68, "sum over the atoms from the gas": -0.04}, "gap_eV": {"r²SCAN+rVV10": 5.83, "HSE06-D3(BJ)": 6.95}, "dipole_e_Å": -0.5}, {"state": "the path's end", "is": "a minimum", "energy_eV": -0.11, "lengths_Å": {"Si72–O97": 1.61, "O70–H98": 0.96, "O97–H98": 2.26, "Si72–O70": 2.9}, "stiff_vibrations_per_cm": [3809, 3826], "bonded_neighbours_Å": {"O70": "H98 0.96, Si79 1.62", "Si72": "F95 1.58, F94 1.59, O60 1.61, O97 1.61", "O97": "H99 0.96, Si72 1.61", "H98": "O70 0.96"}, "bader_charges_e": {"O70": -1.46, "Si72": 3.26, "O97": -1.45, "H98": 0.66, "sum over the atoms from the gas": -0.13}, "gap_eV": {"r²SCAN+rVV10": 5.93, "HSE06-D3(BJ)": 7.06}, "dipole_e_Å": -0.6}]}, "structures": {"about": "Positions in Å of the reacting groups and the atoms that hold them, with the vacuum along +z. The minima and saddles are r²SCAN+rVV10's. The slab is periodic in its plane, so two bonded atoms may be printed a cell apart.", "the path's start": "O60 8.14 6.02 13.09; O70 9.93 6.83 15.09; Si72 8.68 5.94 14.60; Si79 11.51 6.48 15.06; F94 7.49 5.88 15.64; F95 9.26 4.45 14.70; O97 7.89 8.32 14.78; H98 8.54 9.02 14.88; H99 7.19 8.71 14.23", "the saddle": "O60 8.12 6.00 13.07; O70 9.97 6.97 15.15; Si72 8.44 6.21 14.65; Si79 11.56 6.50 15.10; F94 7.22 5.91 15.66; F95 9.14 4.75 14.92; O97 8.13 7.98 14.69; H98 9.39 7.93 15.11; H99 7.34 8.35 15.11", "the path's end": "O60 7.93 6.01 13.10; O70 9.94 7.58 14.64; Si72 7.45 6.10 14.63; Si79 11.32 6.80 14.99; F94 6.04 5.37 14.76; F95 8.46 5.27 15.50; O97 7.30 7.55 15.32; H98 9.50 8.10 15.32; H99 6.54 8.09 15.09"}, "run_times": ["search for the lowest product with the learned potential PET-MAD and D3(BJ), 2 runs (96 to 99 atoms): 516 to 661 s each on 16 vCPUs (AMD EPYC).", "relaxations with the learned potential PET-MAD and D3(BJ) (96 atoms): 519 s on 8 vCPUs (AMD EPYC).", "search for the step's paths with the learned potential PET-MAD and D3(BJ) (99 atoms): 2,364 s on 16 vCPUs (Intel Xeon).", "starts for a second search with the learned potential PET-MAD and D3(BJ) (99 atoms): 575 s on 8 vCPUs (AMD EPYC).", "searches for saddles and their ends with a learned potential, and not DFT (99 atoms): 43 s on one shared H100.", "single points on a second search's paths with the learned potential PET-MAD and D3(BJ) (99 atoms): 114 s on 4 vCPUs (AMD EPYC).", "first guesses at the step's saddles with the learned potential PET-MAD and D3(BJ) (99 atoms): 630 s on 16 vCPUs (AMD EPYC).", "relaxations with a learned potential, and not DFT (99 atoms): 64 s on one shared H100.", "checks of the proposed structures with the learned potential PET-MAD and D3(BJ) (99 atoms): 29 s on 8 vCPUs (AMD EPYC).", "single points of a molecule or a capped cluster in HSE06-D3(BJ), ωB97M-V, r²SCAN+rVV10, in a triple-zeta basis, in PySCF, 5 runs (3 to 13 atoms): 12 to 87 s each on 8 vCPUs (AMD EPYC).", "CCSD(T) of a molecule or a capped cluster in a triple-zeta basis, with MP2 in a quadruple-zeta one, in PySCF, 2 runs (3 to 10 atoms): 6 to 92 s each on 8 vCPUs (AMD EPYC, Intel Xeon).", "CCSD(T) of a molecule or a capped cluster in a triple-zeta basis, with MP2 in a quadruple-zeta one, in PySCF, 3 runs (13 atoms): 188 to 272 s each on 16 vCPUs (AMD EPYC, Intel Xeon)."]}